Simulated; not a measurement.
{"formula": "RbZnBe3F9", "space_group": "P-6c2", "property": "spin–orbit splittings at the band edges", "method": {"name": "r²SCAN with spin–orbit coupling", "program": "dft", "known_error": "In our tests on 11 semiconductors with no atom heavier than tellurium, r²SCAN's split-off energies were typically 5% under the measured ones (in Carrier and Wei, arXiv:cond-mat/0403409), while its gaps are usually too narrow, and its spin splittings have had only one test against measurement (Sakano et al., arXiv:1205.3005)."}, "notes": ["The bands, and so the gap, were made self-consistent with spin–orbit coupling, with no atom moved.", "The remaining notes are on the crystal's structure and ground state.", "The gap of a halide in r²SCAN is typically 25 to 35% too narrow, by our tests."], "values": {"r²SCAN_gap_without_the_coupling_eV": 7.03, "r²SCAN_gap_with_the_coupling_eV": 7.03, "valence_top_at": "M", "conduction_bottom_at": "Γ", "valence_spin_splitting_meV": 0, "valence_spin_splitting_coefficient_α_eV_Å": "under 0.05", "conduction_spin_splitting_meV": 0, "conduction_spin_splitting_coefficient_α_eV_Å": "under 0.05"}, "structure": {"cell": {"a": 6.675, "c": 9.674}, "sites": [["Rb", "2a", 0, 0, 0], ["Zn", "2c", "1/3", "2/3", 0], ["Be", "6k", 0.4561, 0.0559, 0.25], ["F", "6k", 0.4249, 0.2766, 0.25], ["F", "12l", 0.0817, 0.4213, 0.1192]], "relaxed_in": "r²SCAN", "starting_structure": "a calculated one from the Materials Project"}, "ground_state": {"method": "r²SCAN", "program": "dft", "energy_above_hull_meV_per_atom": 0, "magnetic_order": "none"}, "notes_on_the_results": {"notes": ["Without the coupling, neither edge is a threefold level that lies clear of the other bands, so no split-off energy is given.", "Spins at the valence edge: the band's two branches lie within 1 meV of each other. Near M they have no splitting that is linear in k, or one with a coefficient under 0.05 eV Å. The fit gives about 0.007, which is too small to be resolved here.", "Spins at the conduction edge: the band's two branches lie within 1 meV of each other. Near Γ they have no splitting that is linear in k, or one with a coefficient under 0.05 eV Å."]}, "run_times": {"this_property": ["r²SCAN+SOC single point with band energies (28 atoms, 48 k-points, with a search for the band edges over many further k-points): 69 s on 16 vCPUs (AMD EPYC)."]}}